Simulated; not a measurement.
{"formula": "Nb3O7F", "space_group": "Cm", "property": "relaxed structure and formation energy", "method": {"name": "r²SCAN", "program": "dft", "known_error": "On oxides and halides in our tests, it missed measured formation enthalpies by 0.07 eV per atom and volumes by 1% on average. Its competing phases and elements may have used any of our builds. Put on one zero, their energies agreed within 0.13 meV per atom in nine of ten, but about one magnetic run in fifty ended in another state."}, "notes": ["A learned potential took the relaxation's first steps, and DFT finished it. No distortion of lower symmetry was looked for, except any that an order of spins or orbitals brings, so the crystal may be unstable against one.", "The hull is built from a list of measured and predicted phases of these elements, in the same method. Most of those were relaxed by a learned potential and then loosely by DFT, which in a few left the potential's cell as it was.", "In our tests the cohesive energies of 22 transition metals missed by 0.4 eV per atom on average, and a compound carries its elements' errors in proportion.", "A label such as Nb1 counts that element's sites, in the structure's order.", "The formation energy is relative to bcc Nb, O₂ molecules and F₂ molecules.", "The gap in r²SCAN is typically 20 to 30% too narrow, by our tests."], "structure": {"cell": {"a": 10.667, "b": 6.418, "c": 3.943, "beta": 90.16}, "sites": [["Nb", "2a", 0, 0, 0], ["Nb", "2a", 0.3019, 0, 0.1137], ["Nb", "2a", 0.6045, 0, 0.0911], ["O", "2a", 0.302, 0, 0.5639], ["O", "2a", 0.6134, 0, 0.5434], ["O", "2a", 0.9913, 0, 0.5493], ["O", "4b", 0.1569, 0.192, 0.0439], ["O", "4b", 0.4475, 0.1922, 0.0556], ["F", "2a", 0.8024, 0, 0.0476]], "relaxed_in": "r²SCAN", "before_relaxation": {"source": "a guess, made by putting other elements into another crystal's structure, and relaxing or resizing it with learned potentials", "space_group": "Cm", "cell": {"a": 10.635, "b": 6.411, "c": 3.965, "beta": 90.08}, "sites": [["Nb", "2a", 0, 0, 0], ["Nb", "2a", 0.3015, 0, 0.1305], ["Nb", "2a", 0.6037, 0, 0.105], ["O", "2a", 0.3017, 0, 0.5758], ["O", "2a", 0.6107, 0, 0.5539], ["O", "2a", 0.9924, 0, 0.5525], ["O", "4b", 0.1567, 0.192, 0.0517], ["O", "4b", 0.4467, 0.1925, 0.0627], ["F", "2a", 0.8019, 0, 0.0574]]}}, "values": {"formation_energy_eV_per_atom": -2.963, "energy_above_hull_meV_per_atom": 1, "cohesive_energy_eV_per_atom": 6.61, "band_gap_eV": 2.86, "gap_is_direct": false, "least_direct_gap_eV": 3.5, "density_g_per_cm3": 5.04, "volume_Å3_per_atom": 12.27, "magnetic_order": "none", "dimensions_of_bonding": 3, "is_polar": true, "nearest_neighbours_Å": {"Nb–O": 1.78, "Nb–F": 2.12}, "neighbours": {"Nb1 and Nb3": "6 O (1 at 1.78 to 1.79 and 5 at 2.06 to 2.17 Å) and 1 F at 2.12 Å [NbO₆F pentagonal bipyramid]", "Nb2": "6 O (1 at 1.78, 4 at 2.00 and 1 at 2.17 Å) [NbO₆ octahedron, uneven bonds, angles 76 to 102°]", "O1, O2 and O3": "2 Nb (1 at 1.78 to 1.79 and 1 at 2.16 to 2.17 Å) (174 to 180° apart)", "O4 and O5": "3 Nb at 2.00 to 2.08 Å", "F": "2 Nb at 2.12 Å (180° apart)"}, "shortest_distances_of_other_pairs_Å": {"Nb–Nb": 3.23}, "lowest_mixture_of_other_formulas": [{"formula": "Nb2O5", "space_group": "C2/c", "share_of_atoms": 0.636, "formation_energy_eV_per_atom": -2.889, "structure_is_from": "the Materials Project"}, {"formula": "NbO2F", "space_group": "P3_121", "share_of_atoms": 0.364, "formation_energy_eV_per_atom": -3.098, "structure_is_from": "our own calculations"}], "energy_above_that_mixture_meV_per_atom": 1}, "measured": ["Measured on Nb3O7F (Cmmm): band gap 3.39 eV (powder, UV-Vis diffuse reflectance).", "Measured on Nb3O7F (orthorhombic, Cmmm): density 4.37 g/cm³ (calculated from X-ray cell)."], "notes_on_the_results": {"notes": ["Through their 6 O and 1 F, Nb1 and Nb3 each share edges with 3 Nb, and corners with 5 Nb. Through its 6 O, Nb2 shares edges with 2 Nb, and corners with 6 Nb (Nb–O–Nb 142 to 180°).", "Another structure of this formula, one from the Materials Project in space group Cmmm, lies 15 meV per atom above the crystal.", "The relaxed crystal is itself among the listed phases, one built by analogy with a form of Np₃O₇F.", "No moments survive from a start with parallel spins.", "The band gap is indirect, from the zone-boundary point k = (1, 0, −0.5) to the zone-boundary point k = (1, 0, 0). The least direct gap lies at the zone-boundary point k = (1, 0, −0.5). Here k is in the reciprocal axes of the conventional cell."]}, "run_times": {"relaxation_and_ground_state": ["The learned potential PET-MAD, first guess at the structure, which DFT may not use (11 atoms): 12 s on 4 vCPUs (AMD EPYC).", "r²SCAN single point, 2 runs (11 atoms): 16 s (72 k-points, spin-polarised) and 21 s (288 k-points) on 4 vCPUs (AMD EPYC).", "r²SCAN relaxation (11 atoms, 72 k-points, 6 steps): 17 s on 4 vCPUs (AMD EPYC).", "r²SCAN single point with band energies, 2 runs (11 atoms, 72 k-points): 10 s (bands at 19 k-points) and 21 s (bands at 114 k-points) on 4 vCPUs (AMD EPYC).", "Together these used 6.5 vCPU-minutes."]}}